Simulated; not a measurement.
{"formula": "CrTa4Se4", "space_group": "Pbam", "property": "relaxed structure and formation energy", "method": {"name": "r²SCAN+rVV10", "program": "dft", "known_error": "On crystals of molecules or chains in our tests, it missed measured formation enthalpies by 0.07 eV per atom and volumes by 3% on average. Its competing phases and elements may have used any of our builds. Put on one zero, their energies agreed within 0.13 meV per atom in nine of ten, but about one magnetic run in fifty ended in another state."}, "notes": ["A learned potential took the relaxation's first steps, and DFT finished it. No distortion of lower symmetry was looked for, except any that an order of spins or orbitals brings, so the crystal may be unstable against one.", "The values with spin–orbit coupling rest on a further run, with no atom moved. All the others leave it out.", "The hull is built from a list of measured and predicted phases of these elements, in the same method. Most of those were relaxed by a learned potential and then loosely by DFT, which in a few left the potential's cell as it was.", "In our tests the cohesive energies of 22 transition metals missed by 0.4 eV per atom on average, and a compound carries its elements' errors in proportion.", "The states at the Fermi level are averaged over about 0.1 eV.", "A label such as Ta1 counts that element's sites, in the structure's order.", "The formation energy is relative to antiferromagnetic bcc Cr, bcc Ta and trigonal Se.", "r²SCAN puts the magnetic metals Cr, Fe and Co too low in energy beside many of their compounds, so this crystal's energy above the hull may be too high."], "caution": "Some of these results are doubtful; see the notes after them.", "values": {"formation_energy_eV_per_atom": -0.666, "energy_above_hull_meV_per_atom": 37, "cohesive_energy_eV_per_atom": 5.99, "band_gap_eV": 0.0, "states_at_fermi_level_per_eV_per_atom": 0.17, "unenhanced_sommerfeld_coefficient_mJ_per_K2_per_mol_of_atoms": 0.39, "density_g_per_cm3": 8.99, "volume_Å3_per_atom": 22.4, "magnetic_order": "none", "formation_energy_with_spin_orbit_eV_per_atom": -0.666, "band_gap_with_spin_orbit_eV": 0.0, "states_at_fermi_level_with_spin_orbit_per_eV_per_atom": 0.21, "dimensions_of_bonding": 1, "is_polar": false, "nearest_neighbours_Å": {"Cr–Cr": 2.34, "Cr–Ta": 2.62, "Ta–Se": 2.64}, "neighbours": {"Cr": "2 Cr at 2.34 Å (180° apart) and 8 Ta (4 at 2.62 and 4 at 2.63 Å)", "Ta1, Ta2, Ta3 and Ta4": "2 Cr at 2.62 to 2.63 Å, 4 Se at 2.64 to 2.72 Å and 6 Ta (4 at 2.95 and 2 at 3.32 to 3.33 Å)", "Se1, Se2, Se3 and Se4": "4 Ta at 2.64 to 2.72 Å"}, "lowest_mixture_of_other_formulas": [{"formula": "CrTa3Se6", "space_group": "P6_322", "share_of_atoms": 0.593, "formation_energy_eV_per_atom": -0.939, "structure_is_from": "the Materials Project"}, {"formula": "Ta3Se", "space_group": "P4/nmm", "share_of_atoms": 0.356, "formation_energy_eV_per_atom": -0.413, "structure_is_from": "our own calculations"}, {"formula": "Cr", "share_of_atoms": 0.052}], "energy_above_that_mixture_meV_per_atom": 37}, "structure": {"cell": {"a": 9.892, "b": 17.425, "c": 4.678}, "sites": [["Cr", "4e", 0, 0, 0.25], ["Ta", "4g", 0.0815, 0.1265, 0], ["Ta", "4g", 0.2235, 0.954, 0], ["Ta", "4h", 0.1005, 0.8781, 0.5], ["Ta", "4h", 0.2155, 0.0571, 0.5], ["Se", "4g", 0.1584, 0.8067, 0], ["Se", "4g", 0.1575, 0.5905, 0], ["Se", "4h", 0.1276, 0.201, 0.5], ["Se", "4h", 0.1457, 0.4267, 0.5]], "relaxed_in": "r²SCAN+rVV10", "before_relaxation": {"source": "a guess, made by putting other elements into another crystal's structure, and relaxing or resizing it with learned potentials", "space_group": "Pbam", "cell": {"a": 11.546, "b": 21.277, "c": 4.733}, "sites": [["Cr", "4e", 0, 0, 0.2501], ["Ta", "4g", 0.0677, 0.1037, 0], ["Ta", "4g", 0.1909, 0.9633, 0], ["Ta", "4h", 0.0872, 0.9007, 0.5], ["Ta", "4h", 0.1828, 0.0473, 0.5], ["Se", "4g", 0.1388, 0.842, 0], ["Se", "4g", 0.2086, 0.5754, 0], ["Se", "4h", 0.1077, 0.165, 0.5], ["Se", "4h", 0.1957, 0.4415, 0.5]]}}, "notes_on_the_results": {"notes": ["The crystal's relaxation moved far from the starting structure.", "Through its 4 Se, each Ta shares edges with 4 Ta, and corners with 4 Ta (Ta–Se–Ta 77 to 119°). That count leaves out Cr.", "The strongest bonds, judged by their lengths, form chains, and the shortest contact between those is Se–Se at 3.65 Å.", "No lower state came from starting with parallel or opposed spins."]}, "run_times": {"relaxation_and_ground_state": ["The learned potential PET-OMat, first guess at the structure, which DFT may not use (36 atoms): 9 s on 4 vCPUs (Intel Xeon).", "r²SCAN+rVV10 single point, 23 runs: from 20 s (36 atoms, 56 k-points, light settings) to 2.3 min (72 atoms, 32 k-points, spin-polarised, light settings) on 16 vCPUs (AMD EPYC), summing to 24 min.", "r²SCAN+rVV10 relaxation, 3 runs (36 atoms): from 63 s (60 k-points, 5 steps) to 77 s (32 k-points, 9 steps) on 16 vCPUs (AMD EPYC), summing to 3.5 min.", "r²SCAN+rVV10 single point with band energies (36 atoms, 56 k-points, bands at 87 k-points): 77 s on 16 vCPUs (Intel Xeon).", "r²SCAN+rVV10 single point with density of states (36 atoms, 30 k-points, 240-point k-mesh for the density of states): 26 s on 16 vCPUs (AMD EPYC).", "r²SCAN+rVV10+SOC single point with density of states (36 atoms, 30 k-points, 240-point k-mesh for the density of states): 2.7 min on 16 vCPUs (AMD EPYC).", "Together these used 8.6 vCPU-hours."]}}